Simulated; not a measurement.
{"formula": "Ba2ErNbO6", "space_group": "Fm-3m", "property": "effective masses", "method": {"name": "r²SCAN without spin–orbit coupling or phonons, as the bare bands' conductivity masses, averaged over each edge's carriers at 300 K", "program": "Our DFT code and BoltzTraP2 26.3.1", "known_error": "We have no test with 4f electrons in the core, and in our tests against HSE06 with spin–orbit coupling, r²SCAN's mean masses were 8% off for the electrons of 12 semiconductors and 13% off for the holes of nine, which were mostly too light."}, "notes": ["The distance to the next band is the least at one k-point, among the states within 0.1 eV of the edge.", "Real 4f levels, which are left out, can lie within the gap, and then take the place of a band edge.", "The remaining notes are on the crystal's structure and ground state.", "Er is calculated as trivalent, with its 4f electrons held in the core, so their moment and levels are left out. Its PAW file is pslibrary's, regenerated with an added f projector that was set by agreement with VASP.", "The gap in r²SCAN is usually too narrow, but the 4f levels that are left out, above all Pr's and Tb's, can really lie inside a wide gap, and make the real one narrower still."], "values": {"electron_mass_mₑ": 0.77, "electron_density_of_states_mass_mₑ": 5.0, "effective_density_of_conduction_states_at_300_K_per_cm3": 2.8e+20, "conduction_bottom_at": "Γ", "distance_to_the_next_conduction_band_eV": 0.0, "hole_mass_mₑ": 2.2, "hole_density_of_states_mass_mₑ": 7.2, "effective_density_of_valence_states_at_300_K_per_cm3": 4.8e+20, "valence_top_at": "Γ", "distance_to_the_next_valence_band_eV": 0.0}, "structure": {"cell": {"a": 8.419}, "sites": [["Ba", "8c", 0.25, 0.25, 0.25], ["Er", "4a", 0, 0, 0], ["Nb", "4b", 0.5, 0.5, 0.5], ["O", "24e", 0.2629, 0, 0]], "relaxed_in": "r²SCAN", "starting_structure": "a calculated one from the Materials Project"}, "ground_state": {"method": "r²SCAN", "program": "our DFT code", "energy_above_hull_meV_per_atom": 0, "magnetic_order_without_4f_moments": "none"}, "notes_on_the_results": {"notes": ["Three bands meet at the conduction bottom.", "Three bands meet at the valence top."]}, "run_times": {"this_property": ["Our DFT code, r²SCAN single point with band energies, 4 runs (10 atoms, 4×4×4 k-mesh): from 5 s (bands at 1 k-point) to 13 s (bands at 104 k-points) on 4 vCPUs (AMD EPYC), summing to 38 s.", "Our DFT code, r²SCAN single point with band energies, 3 runs (10 atoms, 4×4×4 k-mesh): from 6 s (bands at 236 k-points) to 11 s (bands at 320 k-points) on 16 vCPUs (AMD EPYC), summing to 27 s.", "BoltzTraP2, band interpolation and Boltzmann transport (10 atoms, 9 bands, 417 irreducible k-points): 16 s on 4 vCPUs (AMD EPYC).", "Together these used 11 vCPU-minutes."]}}